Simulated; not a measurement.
{"formula": "RbDyZnTe3", "space_group": "Cmcm", "property": "electronic permittivity and Born charges", "method": {"name": "HSE06 perturbation theory, with the ions held, on the structure from r²SCAN+rVV10", "program": "our DFT code", "known_error": "In our tests of HSE06 on 19 crystals without moments, the electronic permittivity was typically 2% from the measured one, and at worst 35% too low, but no tested crystal had 4f in the core."}, "notes": ["The structure's stability wasn't tested in HSE06.", "The values leave out spin–orbit coupling.", "The remaining notes are on the crystal's structure and ground state.", "Dy is calculated as trivalent, with its 4f electrons held in the core, so their moment and levels are left out. Its PAW file is pslibrary's, regenerated with an added f projector that was set by agreement with VASP.", "The gap in r²SCAN+rVV10 is typically 20 to 30% too narrow, by our tests.", "With spin–orbit coupling a gap in r²SCAN+rVV10 is usually too narrow, so it needn't be nearer the real one than the gap without.", "The ground state's values with spin–orbit coupling are our DFT code's without it, plus the changes that VASP finds in r²SCAN, since our DFT code can't add it with our PAW files that hold 4f electrons in the core."], "caution": "Some of these results are doubtful; see the notes after them.", "structure": {"cell": {"a": 4.369, "b": 15.958, "c": 11.58}, "sites": [["Rb", "4c", 0, 0.2525, 0.25], ["Dy", "4a", 0, 0, 0], ["Zn", "4c", 0, 0.5389, 0.25], ["Te", "4c", 0, 0.9357, 0.25], ["Te", "8f", 0, 0.3716, 0.5591]], "relaxed_in": "r²SCAN+rVV10", "starting_structure": "a calculated one from the Open Quantum Materials Database"}, "values": {"electronic_permittivity": null, "refractive_index": null, "principal_refractive_indices": null, "birefringence": null, "reflectance_below_the_gap": null, "electronic_polarisability_Å3_per_formula_unit": null, "electronic_permittivity_tensor": null, "born_charges_e": null}, "ground_state": {"method": "r²SCAN+rVV10", "program": "our DFT code", "energy_above_hull_meV_per_atom": 0, "magnetic_order_without_4f_moments": "none"}, "notes_on_the_results": {"notes": ["The numbers that follow are only as calculated, and are too unsure to count as results. The response to a field didn't converge with the k-points of our usual mesh, and a run on a finer one gave no result.", "Electronic permittivity ε∞, with the ions held: 6.26 along a, 4.62 along b and 6.35 along c, with a mean of 5.74. Well below the gap and above the vibrations, the mean gives a refractive index of 2.396, and the birefringence is 0.370.", "Born charges in e, as means over directions: Rb +1.40 (principal values +1.12, +1.28 and +1.81), Dy +3.54 (principal values +1.62, +4.43 and +4.57), Zn +1.55 (principal values +0.75, +1.92 and +1.98), Te1 −2.23 (principal values −3.19, −2.33 and −1.19), Te2 −2.13 (principal values −2.60, −2.26 and −1.52).", "The remaining notes are on the crystal's structure and ground state.", "The ground state's band edges weren't searched for again with spin–orbit coupling, so its gap with that may be too wide."]}, "run_times": {"this_property": ["Our DFT code, HSE06 single point (12 atoms, 12 k-points): 46 s on 16 vCPUs (AMD EPYC).", "Our DFT code, HSE06 DFPT permittivity and Born charges with their ground state (12 atoms, 12 k-points): 20 min on 16 vCPUs (AMD EPYC).", "Our DFT code, r²SCAN DFPT permittivity and Born charges with their ground state (12 atoms, 12 k-points): 5.4 min on 4 vCPUs (AMD EPYC).", "Our DFT code, r²SCAN DFPT permittivity and Born charges with their ground state (12 atoms, 48 k-points, 768-point k-mesh for the field's response in a reduced basis): 7.0 min on 16 vCPUs (AMD EPYC).", "Our DFT code, HSE06 DFPT permittivity and Born charges with their ground state, unfinished (12 atoms, 81 k-points): 10 h on 32 vCPUs (AMD EPYC).", "Together these used 328 vCPU-hours."]}}